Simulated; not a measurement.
{"material": "amorphous Ta₈₀Hf₁₃Sc₇ oxide", "nominal_atomic_percent": {"Hf": 3.86, "O": 70.28, "Sc": 2.08, "Ta": 23.77}, "how_its_cells_were_made": "The learned potential PET-MAD-S 1.6 cooled 6 melts of about 101 atoms (starting temperature 4200 to 4400 K) at 93 to 98 K/ps, with its pressure corrected to DFT's, to 45% of their starting temperature, and then to 300 K in a few ps. VASP, in r²SCAN+rVV10 without spin, then relaxed each glass's atoms and volume at 0 K. Springs kept the hot anions from pairing. So fast a quench leaves more disorder than a real glass has, and the composition may really crystallise or unmix.", "cell": "Number 4 of 6. One cell's values scatter about the glass's.", "atoms_in_the_cell": {"Hf": 4, "O": 71, "Sc": 2, "Ta": 24}, "structure": {"method": "A learned potential's quench, last relaxed in r²SCAN+rVV10 by our DFT code.", "cubic_cell_side_angstrom": 10.87, "positions_angstrom": {"Hf": [[9.32, 6.7, 8.75], [10.77, 0.13, 4.81], [6.26, 6.91, 7.22], [10.52, 1.81, 1.85]], "O": [[5.45, 8.38, 10.77], [5.42, 1.03, 7.43], [8.9, 10.16, 5.6], [0.69, 0.44, 2.96], [6.85, 1.19, 5.31], [6.94, 0.12, 10.68], [8.02, 2.35, 1.7], [6.24, 6.28, 5.17], [10.32, 7.86, 10.14], [0.2, 9.15, 1.43], [9.52, 1.63, 3.87], [5.79, 0.58, 2.12], [9.46, 5.35, 10.27], [4.05, 4.85, 10.82], [7.04, 8.55, 6.11], [2.69, 2.93, 2.02], [4.38, 6.08, 7.15], [7.33, 10.37, 7.77], [7.0, 3.52, 4.18], [2.72, 1.23, 8.06], [10.43, 0.51, 8.9], [3.8, 7.67, 4.92], [5.92, 5.58, 8.93], [4.95, 7.91, 2.64], [10.29, 2.98, 0.07], [7.83, 8.61, 0.67], [10.25, 9.06, 3.96], [5.33, 8.56, 8.13], [4.1, 1.63, 0.01], [3.15, 5.89, 2.66], [10.67, 5.97, 7.41], [0.35, 10.28, 6.75], [9.27, 4.22, 5.2], [9.38, 1.49, 6.5], [1.44, 1.45, 5.81], [2.65, 9.47, 10.83], [3.77, 2.95, 6.33], [8.49, 2.81, 8.58], [4.17, 10.35, 5.92], [5.02, 3.28, 8.76], [4.43, 4.5, 4.46], [2.56, 4.21, 8.26], [1.92, 9.95, 4.89], [0.91, 6.76, 4.64], [9.09, 6.83, 5.01], [6.64, 3.35, 6.67], [6.1, 9.71, 4.35], [9.45, 0.27, 0.85], [3.27, 6.96, 9.45], [4.48, 1.8, 3.97], [5.36, 3.31, 1.85], [7.94, 5.5, 7.64], [1.28, 5.14, 0.46], [6.8, 5.97, 0.39], [0.42, 3.08, 8.01], [1.14, 0.97, 0.57], [10.61, 6.61, 2.05], [4.85, 10.48, 9.43], [6.09, 5.69, 2.62], [1.14, 4.29, 5.59], [6.98, 3.55, 10.41], [8.55, 4.88, 2.1], [9.66, 8.42, 7.6], [2.6, 9.32, 8.01], [7.69, 7.56, 2.98], [2.23, 8.63, 2.72], [8.1, 10.21, 2.95], [8.76, 9.85, 9.5], [3.33, 0.02, 2.4], [0.01, 3.69, 2.39], [7.51, 7.71, 8.9]], "Sc": [[7.77, 5.53, 4.04], [3.9, 9.41, 3.95]], "Ta": [[3.98, 5.27, 8.81], [2.29, 10.6, 6.62], [6.39, 7.42, 1.44], [4.37, 1.45, 8.94], [2.84, 4.66, 1.32], [7.99, 8.88, 4.36], [6.92, 4.18, 1.26], [10.15, 2.3, 9.18], [6.94, 3.97, 8.45], [5.26, 2.99, 5.13], [4.26, 1.73, 1.94], [6.73, 9.4, 9.51], [1.94, 3.1, 6.75], [8.43, 2.43, 5.21], [10.3, 4.96, 1.07], [0.59, 7.87, 3.17], [9.41, 10.2, 7.6], [4.63, 6.35, 3.96], [9.55, 9.2, 0.24], [3.71, 8.77, 9.43], [1.79, 10.34, 1.43], [7.54, 0.55, 1.54], [10.54, 5.67, 5.63], [6.11, 10.49, 6.19]]}}, "density": {"method": "The volume that VASP's r²SCAN+rVV10 gave after the learned potential's quench.", "known_error": "It was 4% from the measured density (root mean square) in 45 oxide glasses and dense films.", "g_per_cm3": 8.12}, "thermal_conductivity": {"method": "Calculated by the harmonic theory of Allen and Feldman, in r²SCAN+rVV10 without spin, by our plane-wave PAW DFT code. That relaxed the cell's atoms again at its volume, to 0.003 eV/Å, and found its force constants by perturbation theory, at 500 eV and Γ. They were interpolated to 4×4×4 wavevectors, with the long-ranged forces of the Born charges. A mode's diffusivity sums its couplings to the others by the heat flux, and we gave that sum's delta function a Gaussian's standard deviation of 1.1 meV, which is four spacings of the lower half of the modes. The modes have Bose–Einstein statistics, and the structure is frozen at every temperature. Anharmonicity, the long free paths of sound waves, any electrons' heat and a film's interfaces are left out.", "known_error": "It usually reads low, and it failed its check on films. For about 55 bulk oxide glasses at room temperature, it gave a median 0.8 of the measured value, and 0.65 to 1.1 for eight in ten. About a quarter of those were measured as diffusivities, which we multiplied by our own heat capacities. For 19 oxide and nitride films the median was 0.8 too, but that range was 0.5 to 1.6, and it predicted the changes between one laboratory's films no better than assuming none. In–Zn and In–Ga–Zn oxides read 0.45 to 0.75, and no oxide of Hf or Zr could be checked. Other temperatures are nearly unchecked, and the cold values can be much lower still, as Si₃N₄'s was at 100 K.", "cautions": ["Some of these results are doubtful; see the notes after them."], "at_300_k_w_per_m_k": 0.788, "along_x_y_and_z_at_300_k_w_per_m_k": [0.742, 0.801, 0.819], "by_temperature_w_per_m_k": {"100 K": 0.407, "150 K": 0.553, "200 K": 0.658, "250 K": 0.733, "300 K": 0.788, "400 K": 0.858, "500 K": 0.898, "600 K": 0.922}, "notes_on_the_results": {"cautions": ["In this cell, some interpolated modes away from Γ are imaginary, and are left out."]}}, "dielectric_response": {"method": "Perturbation theory in r²SCAN+rVV10 by our DFT code, on a shifted 2×2×2 mesh, with the ions' part from the harmonic modes at Γ. One soft mode can dominate that part in a cell.", "known_error": "These weren't themselves checked against measurements. In 356 oxide cells both constants were a median 2% above those of a method in VASP, whose static constant erred by about 25% against measured oxides. That one was 1.6 to 1.8 times too high for five of nine films with much La or Zr, and only 0.4 to 0.6 of the four highest measured constants, those of Nb₂O₅, SrTa₂O₆, LaLuO₃ and a bismuth borate.", "electronic_dielectric_constant": 4.61, "static_dielectric_constant": 26.1, "mean_born_charges_e": {"Hf": 5.33, "O": -2.53, "Sc": 4.0, "Ta": 6.26}}, "run_times": ["r²SCAN+rVV10 relaxation, perturbation theory with a field and Allen–Feldman sums in our DFT code (101 atoms): 619 s on 16 vCPUs (AMD EPYC)."]}